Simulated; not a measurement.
{"formula": "TeO2", "space_group": "Pbca", "property": "surface energy and band edges", "of": {"face": "(1 0 6)", "termination": "0.5 O (out of TeO), with Te0.5O0.5 (out of TeO2) at 0.16 Å, half a plane of O at 0.48 Å, 0.5 O (out of TeO2) at 0.90 Å, 0.5 Te (out of TeO) at 1.06 Å, half a plane of TeO at 1.91 Å, half a plane of TeO2 at 2.07 Å, half a plane of O at 2.38 Å, half a plane of O at 2.50 Å, half a plane of TeO2 at 2.81 Å, half a plane of TeO at 2.97 Å, Te0.5O (out of TeO) at 3.80 Å, TeO1.5 (out of TeO2) at 3.96 Å, O at 4.27 Å, half a plane of O at 4.39 Å, Te0.5O1.5 (out of TeO2) at 4.70 Å, TeO0.5 (out of TeO) at 4.86 Å and TeO at 5.70 Å beneath it as cut"}, "method": {"name": "r²SCAN+rVV10 on a slab", "program": "dft", "known_error": "In our r²SCAN tests on ten faces, ionisation energies were 0.8 eV too low on average and up to 1.7 (MgO and ZnO), and seven faces' affinities 0.4 eV off on average and up to 1.2; the surface energy is untested."}, "notes": ["Layers, chains or molecules can stay where the learned potential left them, with forces under the limit, so the outer atoms' moves are unsure.", "The cut isn't flat, but goes round some atoms.", "The cut breaks 2.1 Te–O (2.15 Å) bonds per nm², for the two new faces together.", "The slab is bare and stoichiometric. A learned potential (PET-OMat) chose its cut and starting positions, from which r²SCAN+rVV10 relaxed it, with its middle held. A reconstruction may have been missed.", "The values leave out spin–orbit coupling.", "The remaining notes are on the crystal's structure and ground state.", "A real form can lie above another if it is made at high pressure or temperature. DFT can also misrank two forms, as r²SCAN puts rutile above anatase, and hcp Co above bcc.", "The gap in r²SCAN+rVV10 is typically 20 to 30% too narrow, by our tests."], "caution": "Some of these results are doubtful; see the notes after them.", "structure": {"cell": {"a": 5.358, "b": 5.611, "c": 12.159}, "sites": [["Te", "8c", 0.0205, 0.123, 0.1177], ["O", "8c", 0.139, 0.1697, 0.9715], ["O", "8c", 0.2137, 0.0808, 0.6666]], "relaxed_in": "r²SCAN+rVV10", "starting_structure": "a measured one from the Crystallography Open Database", "slab": {"atoms": 216, "thickness_A": 17.1, "surface_cell": {"a": 5.61, "b": 34.37, "gamma": 90.0}}}, "values": {"surface_energy_J_per_m2": 0.34, "ionisation_energy_eV": 6.13, "electron_affinity_eV": 3.57, "gap_at_face_eV": 2.56, "tensile_surface_stress_averaged_over_directions_N_per_m": 0.4, "outer_atoms_move_out_from_slab_middle_A": {"O": -0.04}}, "ground_state": {"method": "r²SCAN+rVV10", "program": "dft", "energy_above_hull_meV_per_atom": 7, "magnetic_order": "none"}, "notes_on_the_results": {"notes": ["A calculation of the band edges in HSE06 failed.", "The surface stress isn't converged with thickness: a thinner slab gives 0.7 N/m.", "Another cut of this face gives 0.34 J/m².", "The remaining notes are on the crystal's structure and ground state.", "The crystal lies 7 meV per atom above another structure of this formula, a measured one (COD 1530871) in space group P4_32_12, whose strongest bonds, judged by their lengths, form a three-dimensional network."]}, "run_times": {"this_property": ["The learned potential PET-OMat, first guess at the structure, which DFT may not use (24 atoms): 10 s on 4 vCPUs (AMD EPYC).", "The learned potential PET-OMat, screening and relaxations of candidate slabs, 5 runs: from 11 s (at most 128 atoms) to 7.8 min (at most 128 atoms, 13 faces) on 16 vCPUs, summing to 21 min.", "r²SCAN+rVV10 relaxation in a fixed cell, 9 runs (cell with vacuum): from 29 s (24 atoms, 9 k-points, 4 steps) to 84 min (216 atoms, 3 k-points, 10 steps) on 16 vCPUs (AMD EPYC), summing to 2.8 h.", "r²SCAN+rVV10 relaxation in a fixed cell (216 atoms, 3 k-points, cell with vacuum, 11 steps): 70 min on 32 vCPUs (AMD EPYC).", "r²SCAN+rVV10 single point, 5 runs: from 31 s (24 atoms, 32 k-points) to 61 s (48 atoms, 3 k-points, cell with vacuum) on 4 vCPUs (AMD EPYC), summing to 3.6 min.", "r²SCAN+rVV10 single point, 11 runs: from 15 s (24 atoms, 52 k-points) to 13 min (144 atoms, 4 k-points, cell with vacuum) on 16 vCPUs (AMD EPYC), summing to 35 min.", "r²SCAN+rVV10 single point, 2 runs (216 atoms, 4 k-points, cell with vacuum): 6.2 to 13 min each on 32 vCPUs (AMD EPYC).", "r²SCAN+rVV10 single point with band energies, 3 runs (cell with vacuum): from 1.8 min (48 atoms, 16 k-points, bands at 28 k-points) to 5.4 min (72 atoms, 8 k-points, bands at 18 k-points) on 16 vCPUs (AMD EPYC), summing to 9.9 min.", "r²SCAN+rVV10 single point with band energies, 2 runs (24 atoms, bands at 1 k-point): 22 s (18 k-points) and 27 s (24 k-points) on 4 vCPUs (AMD EPYC).", "r²SCAN+rVV10 single point with band energies, 2 runs (216 atoms, 4 k-points, bands at 13 k-points, cell with vacuum): 19 to 53 min each on 32 vCPUs (AMD EPYC).", "HSE06 single point with band energies (24 atoms, 24 k-points, bands at 1 k-point): 2.3 min on 16 vCPUs (AMD EPYC).", "HSE06 single point, 3 runs (cell with vacuum): from 1.8 min (24 atoms, 9 k-points) to 8.8 min (48 atoms, 3 k-points) on 16 vCPUs (AMD EPYC), summing to 17 min.", "HSE06 single point, out of memory, 2 runs (144 atoms, 3 k-points, cell with vacuum): 57 to 83 s each on 16 vCPUs (AMD EPYC).", "Together these used 154 vCPU-hours.", "These runs were for 5 cuts of its faces together."]}}